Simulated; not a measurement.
{"formula": "Bi(SeO3)Cl", "space_group": "P2_12_12_1", "property": "Raman spectrum", "method": {"name": "harmonic modes at Γ, from force constants, Born charges and Raman tensors by perturbation theory in r²SCAN, with Placzek's formula for a powder's areas at 532 nm and 300 K, off resonance", "program": "The DFT code, with our own scripts for the modes, their symmetries and their areas", "known_error": "In our tests on 40 insulators, half of 110 measured Raman lines were met within 1.4%, and nine in ten within 7%; the line of largest area was the one that is measured strongest in 8 of 10 crystals (whose spectra we took from memory), and no efficiency was set against a measured one."}, "notes": ["Strongest means of largest area. Widths aren't calculated, and a narrow line may stand taller.", "Only a few kinds of bond are examined in naming a mode's motion, so it may also stretch others.", "Polar modes are given at their transverse frequencies, with only the Raman area that is scattered within about 15 cm⁻¹ of those. Their longitudinal and oblique waves scatter at other frequencies, and are left out of the lines, the total and the shares.", "The vibrations are calculated without spin–orbit coupling, which can shift them with such heavy atoms.", "Stability away from Γ wasn't calculated.", "The remaining notes are on the crystal's structure and ground state.", "With spin–orbit coupling a gap in r²SCAN is usually too narrow, so it needn't be nearer the real one than the gap without."], "values": {"lines_allowed_by_symmetry": 69, "strongest_line_cm-1": 194, "strongest_line_percent_of_area": 19, "strongest_line_efficiency_1e-9_per_cm_per_sr": 350, "total_efficiency_1e-9_per_cm_per_sr": 1900, "lines": [{"frequency_cm-1": 40, "symmetry": "A", "area_percent_of_strongest": null, "kinetic_energy_and_motion": "Bi 46%, Se 32%, O 20%"}, {"frequency_cm-1": 41, "symmetry": "A", "area_percent_of_strongest": null, "kinetic_energy_and_motion": "Bi 80%"}, {"frequency_cm-1": 56, "symmetry": "A", "area_percent_of_strongest": 7, "kinetic_energy_and_motion": "Bi 72%, Se 19%"}, {"frequency_cm-1": 58, "symmetry": "B1", "area_percent_of_strongest": 8, "kinetic_energy_and_motion": "Bi 55%, Se 16%, O 15%"}, {"frequency_cm-1": 60, "symmetry": "B2", "area_percent_of_strongest": 6, "kinetic_energy_and_motion": "Bi 73%"}, {"frequency_cm-1": 66, "symmetry": "B2", "area_percent_of_strongest": 31, "kinetic_energy_and_motion": "Bi 81%"}, {"frequency_cm-1": 77, "symmetry": "B2", "area_percent_of_strongest": 9, "kinetic_energy_and_motion": "Bi 35%, Se 25%, O 22%"}, {"frequency_cm-1": 81, "symmetry": "B3", "area_percent_of_strongest": 2, "kinetic_energy_and_motion": "Bi 58%, Se 22%"}, {"frequency_cm-1": 84, "symmetry": "B3", "area_percent_of_strongest": 2, "kinetic_energy_and_motion": "Bi 68%, Cl 20%"}, {"frequency_cm-1": 88, "symmetry": "B1", "area_percent_of_strongest": "<1", "kinetic_energy_and_motion": "Bi 42%, Cl 22%, Se 19%"}, {"frequency_cm-1": 89, "symmetry": "A", "area_percent_of_strongest": 39, "kinetic_energy_and_motion": "Bi 58%, Se 15%"}, {"frequency_cm-1": 95, "symmetry": "A", "area_percent_of_strongest": 8, "kinetic_energy_and_motion": "Cl 81%"}, {"frequency_cm-1": 96, "symmetry": "B3", "area_percent_of_strongest": "<1", "kinetic_energy_and_motion": "Se 45%, O 21%, Bi 20%"}, {"frequency_cm-1": 98, "symmetry": "B2", "area_percent_of_strongest": 2, "kinetic_energy_and_motion": "Cl 75%, Bi 15%"}, {"frequency_cm-1": 100, "symmetry": "B1", "area_percent_of_strongest": 2, "kinetic_energy_and_motion": "Cl 35%, Se 34%, O 17%"}, {"frequency_cm-1": 106, "symmetry": "B1", "area_percent_of_strongest": 1, "kinetic_energy_and_motion": "Cl 37%, Se 28%, Bi 26%"}, {"frequency_cm-1": 109, "symmetry": "A", "area_percent_of_strongest": 4, "kinetic_energy_and_motion": "O 49%, Se 35%"}, {"frequency_cm-1": 111, "symmetry": "B3", "area_percent_of_strongest": "<1", "kinetic_energy_and_motion": "Cl 51%, Bi 16%, Se 16%"}, {"frequency_cm-1": 122, "symmetry": "B2", "area_percent_of_strongest": 1, "kinetic_energy_and_motion": "Se 34%, Cl 30%, O 23%"}, {"frequency_cm-1": 124, "symmetry": "B2", "area_percent_of_strongest": 1, "kinetic_energy_and_motion": "Se 39%, O 31%, Cl 24%"}, {"frequency_cm-1": 126, "symmetry": "B1", "area_percent_of_strongest": 4, "kinetic_energy_and_motion": "Bi 41%, Se 35%, O 21%"}, {"frequency_cm-1": 126, "symmetry": "B3", "area_percent_of_strongest": 7, "kinetic_energy_and_motion": "O 38%, Se 30%, Cl 21%"}, {"frequency_cm-1": 129, "symmetry": "A", "area_percent_of_strongest": 9, "kinetic_energy_and_motion": "Cl 37%, O 33%, Bi 16%"}, {"frequency_cm-1": 141, "symmetry": "A", "area_percent_of_strongest": 37, "kinetic_energy_and_motion": "Cl 38%, Se 31%, O 27%"}, {"frequency_cm-1": 149, "symmetry": "B3", "area_percent_of_strongest": 2, "kinetic_energy_and_motion": "Bi 31%, Cl 27%, O 22%"}, {"frequency_cm-1": 149, "symmetry": "B2", "area_percent_of_strongest": 3, "kinetic_energy_and_motion": "O 56%, Se 30%; turns SeO₃ groups"}, {"frequency_cm-1": 152, "symmetry": "B3", "area_percent_of_strongest": 1, "kinetic_energy_and_motion": "O 60%, Cl 20%; turns SeO₃ groups"}, {"frequency_cm-1": 155, "symmetry": "B1", "area_percent_of_strongest": 1, "kinetic_energy_and_motion": "O 51%, Cl 23%, Se 16%"}, {"frequency_cm-1": 158, "symmetry": "B2", "area_percent_of_strongest": "<1", "kinetic_energy_and_motion": "Cl 43%, O 39%"}, {"frequency_cm-1": 160, "symmetry": "B1", "area_percent_of_strongest": 1, "kinetic_energy_and_motion": "Cl 68%, O 23%"}, {"frequency_cm-1": 162, "symmetry": "A", "area_percent_of_strongest": 15, "kinetic_energy_and_motion": "O 36%, Se 31%, Cl 27%"}, {"frequency_cm-1": 180, "symmetry": "B3", "area_percent_of_strongest": 3, "kinetic_energy_and_motion": "Cl 51%, Se 24%"}, {"frequency_cm-1": 191, "symmetry": "B1", "area_percent_of_strongest": 1, "kinetic_energy_and_motion": "O 45%, Se 22%, Bi 22%"}, {"frequency_cm-1": 194, "symmetry": "A", "area_percent_of_strongest": 100, "kinetic_energy_and_motion": "Cl 72%, Se 16%"}, {"frequency_cm-1": 201, "symmetry": "B2", "area_percent_of_strongest": 8, "kinetic_energy_and_motion": "Cl 66%, O 24%"}, {"frequency_cm-1": 206, "symmetry": "B3", "area_percent_of_strongest": 2, "kinetic_energy_and_motion": "Cl 66%, Se 15%"}, {"frequency_cm-1": 216, "symmetry": "B1", "area_percent_of_strongest": "<1", "kinetic_energy_and_motion": "Cl 64%, Se 17%"}, {"frequency_cm-1": 231, "symmetry": "B1", "area_percent_of_strongest": "<1", "kinetic_energy_and_motion": "O 81%; turns SeO₃ groups"}, {"frequency_cm-1": 231, "symmetry": "B3", "area_percent_of_strongest": "<1", "kinetic_energy_and_motion": "O 88%; turns SeO₃ groups"}, {"frequency_cm-1": 249, "symmetry": "B2", "area_percent_of_strongest": "<1", "kinetic_energy_and_motion": "O 61%, Se 24%"}, {"frequency_cm-1": 250, "symmetry": "B1", "area_percent_of_strongest": "<1", "kinetic_energy_and_motion": "O 88%; turns SeO₃ groups"}, {"frequency_cm-1": 252, "symmetry": "A", "area_percent_of_strongest": 10, "kinetic_energy_and_motion": "O 90%; turns SeO₃ groups"}, {"frequency_cm-1": 272, "symmetry": "A", "area_percent_of_strongest": 8, "kinetic_energy_and_motion": "O 89%; turns SeO₃ groups"}, {"frequency_cm-1": 274, "symmetry": "B2", "area_percent_of_strongest": 1, "kinetic_energy_and_motion": "O 93%; turns SeO₃ groups"}, {"frequency_cm-1": 278, "symmetry": "B3", "area_percent_of_strongest": 1, "kinetic_energy_and_motion": "O 90%; turns SeO₃ groups"}, {"frequency_cm-1": 346, "symmetry": "B3", "area_percent_of_strongest": 4, "kinetic_energy_and_motion": "O 90%; bends SeO₃ groups"}, {"frequency_cm-1": 348, "symmetry": "B1", "area_percent_of_strongest": "<1", "kinetic_energy_and_motion": "O 86%; bends SeO₃ groups"}, {"frequency_cm-1": 354, "symmetry": "B2", "area_percent_of_strongest": "<1", "kinetic_energy_and_motion": "O 86%; bends SeO₃ groups"}, {"frequency_cm-1": 361, "symmetry": "A", "area_percent_of_strongest": "<1", "kinetic_energy_and_motion": "O 90%; bends SeO₃ groups"}, {"frequency_cm-1": 436, "symmetry": "A", "area_percent_of_strongest": 46, "kinetic_energy_and_motion": "O 89%; bends SeO₃ groups"}, {"frequency_cm-1": 450, "symmetry": "B2", "area_percent_of_strongest": 2, "kinetic_energy_and_motion": "O 93%; bends SeO₃ groups"}, {"frequency_cm-1": 456, "symmetry": "B3", "area_percent_of_strongest": "<1", "kinetic_energy_and_motion": "O 86%; bends SeO₃ groups"}, {"frequency_cm-1": 458, "symmetry": "A", "area_percent_of_strongest": 25, "kinetic_energy_and_motion": "O 79%, Se 20%; bends SeO₃ groups"}, {"frequency_cm-1": 461, "symmetry": "B1", "area_percent_of_strongest": "<1", "kinetic_energy_and_motion": "O 85%; bends SeO₃ groups"}, {"frequency_cm-1": 477, "symmetry": "B1", "area_percent_of_strongest": "<1", "kinetic_energy_and_motion": "O 79%, Se 20%; bends SeO₃ groups"}, {"frequency_cm-1": 478, "symmetry": "B3", "area_percent_of_strongest": "<1", "kinetic_energy_and_motion": "O 80%, Se 19%; bends SeO₃ groups"}, {"frequency_cm-1": 482, "symmetry": "B2", "area_percent_of_strongest": 1, "kinetic_energy_and_motion": "O 83%, Se 15%; bends SeO₃ groups"}, {"frequency_cm-1": 643, "symmetry": "A", "area_percent_of_strongest": 12, "kinetic_energy_and_motion": "O 81%, Se 18%; stretches Se–O antisymmetrically"}, {"frequency_cm-1": 646, "symmetry": "B2", "area_percent_of_strongest": 1, "kinetic_energy_and_motion": "O 82%, Se 18%; stretches Se–O antisymmetrically"}, {"frequency_cm-1": 658, "symmetry": "B1", "area_percent_of_strongest": "<1", "kinetic_energy_and_motion": "O 83%, Se 17%; stretches Se–O antisymmetrically"}, {"frequency_cm-1": 673, "symmetry": "B3", "area_percent_of_strongest": 1, "kinetic_energy_and_motion": "O 83%, Se 17%; stretches Se–O antisymmetrically"}, {"frequency_cm-1": 674, "symmetry": "A", "area_percent_of_strongest": 13, "kinetic_energy_and_motion": "O 84%, Se 16%; stretches Se–O antisymmetrically"}, {"frequency_cm-1": 705, "symmetry": "B1", "area_percent_of_strongest": "<1", "kinetic_energy_and_motion": "O 86%; stretches Se–O antisymmetrically"}, {"frequency_cm-1": 714, "symmetry": "B3", "area_percent_of_strongest": 4, "kinetic_energy_and_motion": "O 83%, Se 17%; stretches Se–O antisymmetrically"}, {"frequency_cm-1": 735, "symmetry": "B2", "area_percent_of_strongest": 16, "kinetic_energy_and_motion": "O 82%, Se 17%; stretches Se–O antisymmetrically"}, {"frequency_cm-1": 796, "symmetry": "B1", "area_percent_of_strongest": 2, "kinetic_energy_and_motion": "O 91%; stretches Se–O symmetrically"}, {"frequency_cm-1": 800, "symmetry": "B2", "area_percent_of_strongest": 8, "kinetic_energy_and_motion": "O 91%; stretches Se–O symmetrically"}, {"frequency_cm-1": 803, "symmetry": "A", "area_percent_of_strongest": 49, "kinetic_energy_and_motion": "O 91%; stretches Se–O symmetrically"}, {"frequency_cm-1": 805, "symmetry": "B3", "area_percent_of_strongest": "<1", "kinetic_energy_and_motion": "O 91%; stretches Se–O symmetrically"}], "optical_modes_by_where_symmetry_allows_them": {"Raman": "18A", "Raman and infrared": "17B1 + 17B2 + 17B3"}, "mean_electronic_permittivity": 4.08}, "structure": {"cell": {"a": 6.537, "b": 7.998, "c": 8.651}, "sites": [["Bi", "4a", 0.0347, 0.1947, 0.3274], ["Se", "4a", 0.1546, 0.0935, 0.9494], ["Cl", "4a", 0.2477, 0.5175, 0.8553], ["O", "4a", 0.1174, 0.8887, 0.3531], ["O", "4a", 0.1693, 0.8789, 0.9653], ["O", "4a", 0.2346, 0.1549, 0.1286]], "relaxed_in": "r²SCAN", "starting_structure": "a calculated one from the Materials Project"}, "ground_state": {"method": "r²SCAN", "program": "dft", "energy_above_hull_meV_per_atom": 0, "magnetic_order": "none"}, "notes_on_the_results": {"notes": ["Its lines under 50 cm⁻¹ aren't counted among the strongest, in the shares or in the efficiencies. They lie close to the laser's own line, and their areas go nearly as the inverse square of an unsure frequency. As calculated, and in percent of the strongest line above 50 cm⁻¹, those areas are 7 at 40 and 22 at 41 cm⁻¹.", "In the vibration at 194 cm⁻¹, with the largest move of an atom taken as 0.1 Å, the first-order changes of length include −0.01 to +0.03 Å for Bi–O (2.18 to 2.52 Å long, and changing most at 2.35) and +0.03 to +0.09 Å for Bi–Cl (2.72 to 2.98 Å long, and changing most at 2.72).", "For the three strongest lines above 50 cm⁻¹, the sites with at least 15% of the kinetic energy are: Cl (72%) and Se (16%) in the A line at 194 cm⁻¹; O3 (35%), O1 (31%) and O2 (24%) in the A line at 803 cm⁻¹; O2 (33%), O3 (31%) and O1 (25%) in the A line at 436 cm⁻¹. An element's sites are numbered in the structure's order.", "The remaining notes are on the crystal's structure and ground state.", "Without spin–orbit coupling, a wide gap in r²SCAN of an oxide of Bi is typically within about 10% of the measured edge of absorption."]}, "run_times": {"this_property": ["r²SCAN DFPT Γ-point phonons, permittivity and Born charges with their ground state (24 atoms, 24 k-points, further k-points of its own for the field's response): 71 s on 16 vCPUs (AMD EPYC).", "r²SCAN DFPT Raman tensors and χ⁽²⁾ with their ground state (24 atoms, 12 k-points, 3×3×3 k-mesh for the density and further k-points of its own for the field's response): 4.3 min on 16 vCPUs (Intel Xeon).", "Together these used 88 vCPU-minutes."]}}